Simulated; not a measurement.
{"formula": "Ho(TeO3)Cl", "space_group": "Pnma", "property": "effective masses", "method": {"name": "r²SCAN without spin–orbit coupling or phonons, as the bare bands' conductivity masses, averaged over each edge's carriers at 300 K", "program": "Our DFT code and BoltzTraP2 26.3.1"}, "notes": ["A carrier's mass is the harmonic mean over directions.", "The distance to the next band is the least at one k-point, among the states within 0.1 eV of the edge.", "Spin–orbit coupling on its heavy atoms can change the masses markedly.", "Real 4f levels, which are left out, can lie within the gap, and then take the place of a band edge.", "Coordinates of k are in the reciprocal axes of the conventional cell.", "The remaining notes are on the crystal's structure and ground state.", "Ho is calculated as trivalent, with its 4f electrons held in the core, so their moment and levels are left out. Its PAW file is pslibrary's, regenerated with an added f projector that was set by agreement with VASP.", "The gap in r²SCAN is usually too narrow, but the 4f levels that are left out, above all Pr's and Tb's, can really lie inside a wide gap, and make the real one narrower still.", "The ground state's values with spin–orbit coupling are our DFT code's without it, plus the changes that VASP finds in r²SCAN, since our DFT code can't add it with our PAW files that hold 4f electrons in the core."], "caution": "Some of these results are doubtful; see the notes after them.", "structure": {"cell": {"a": 7.381, "b": 6.936, "c": 9.04}, "sites": [["Ho", "4c", 0.0914, 0.25, 0.0362], ["Te", "4c", 0.1857, 0.25, 0.6306], ["Cl", "4c", 0.4239, 0.25, 0.1904], ["O", "4c", 0.2407, 0.25, 0.8299], ["O", "8d", 0.143, 0.5663, 0.0667]], "relaxed_in": "r²SCAN", "starting_structure": "a measured one from the Crystallography Open Database"}, "values": {"electron_mass_mₑ": 2.1, "electron_masses_by_direction_mₑ": {"along b": 0.9, "along a": 5.6, "along c": 8.5}, "electron_density_of_states_mass_mₑ": 8.6, "effective_density_of_conduction_states_at_300_K_per_cm3": 6.4e+20, "conduction_bottom_at": "near k = (0.02, 0.32, 0.24)", "distance_to_the_next_conduction_band_eV": 0.0, "hole_mass_mₑ": 4.6, "hole_masses_by_direction_mₑ": {"along a": 2.8, "along c": 5.1, "along b": 9.9}, "hole_density_of_states_mass_mₑ": 8.8, "effective_density_of_valence_states_at_300_K_per_cm3": 6.6e+20, "valence_top_at": "near k = (0.35, 0.07, 0)", "distance_to_the_next_valence_band_eV": 0.0}, "ground_state": {"method": "r²SCAN", "program": "our DFT code", "energy_above_hull_meV_per_atom": 0, "magnetic_order_without_4f_moments": "none"}, "notes_on_the_results": {"on_the_method": {"known_error": "We have no test on bands as narrow as its holes', whose masses depend strongly on the functional, and whose real carriers often hop as small polarons."}}, "run_times": {"this_property": ["Our DFT code, r²SCAN single point with band energies, 6 runs (24 atoms, 24 k-points): from 12 s (bands at 30 k-points) to 38 s (bands at 320 k-points) on 16 vCPUs (AMD EPYC), summing to 2.8 min.", "Our DFT code, r²SCAN single point with band energies (24 atoms, 24 k-points, bands at 2 k-points): 16 s on 4 vCPUs (AMD EPYC).", "BoltzTraP2, band interpolation and Boltzmann transport (24 atoms, 12 bands, 679 irreducible k-points): 17 s on 4 vCPUs (Intel Xeon).", "Together these used 47 vCPU-minutes."]}}